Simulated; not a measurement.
{"formula": "Ag5NpCl12", "space_group": "P-1", "property": "electric field gradients and quadrupole couplings", "method": {"name": "r²SCAN+rVV10", "program": "dft", "known_error": "In our tests on 74 crystals, none a known magnet or with a U, 83 quadrupole couplings lay typically 10% from the measured ones, but small ones can be far off, and in four salts with nearly degenerate d orbitals Fe's Mössbauer splittings were mostly 1.6 to 3 times too large."}, "notes": ["The gradients are for atoms at rest. Vzz is the tensor's principal value of largest size. A coupling is the size of eQVzz/h, for the isotope's tabulated quadrupole moment Q (Stone, IAEA, INDC(NDS)-0833, 2021). A site's number counts its element's sites in the structure's order.", "Spin–orbit coupling is left out, which can move the gradients at and beside Np. In our tests it moved some heavy elements' by next to nothing, and Bi's in Bi₂Se₃ by over half.", "The gradients are those of the magnetic state, whose order, uneven filling of the orbitals or slight distortion can give a site a gradient or an asymmetry that the structure's symmetry forbids. Where it makes a site's atoms differ, the largest is given. An NQR line leaves out the hyperfine field of that order, which would split it.", "The remaining notes are on the crystal's structure and ground state.", "A partly filled 5f shell has several states in r²SCAN, and a calculation can end in one that is up to 0.1 eV per atom above the lowest, with another gap and another ranking of the magnetic orders.", "The ground state's moments on neptunium are the spins alone, without the orbital moments that spin–orbit coupling brings. The real moments on neptunium, and their order, may be quite different, or they may vanish.", "r²SCAN puts the filled 5f levels of neptunium too high and the empty ones too low, so the real gap may be much wider than r²SCAN's, as it was by 1.5 to 2 eV in our tests of three dioxides.", "r²SCAN+rVV10 can choose the wrong magnetic order, or give one to a crystal that really has none."], "caution": "Some of these results are doubtful; see the notes after them.", "structure": {"cell": {"a": 6.489, "b": 6.49, "c": 11.966, "alpha": 77.5, "beta": 87.56, "gamma": 64.44}, "sites": [["Ag", "1a", 0, 0, 0], ["Ag", "2i", 0.3367, 0.8376, 0.4993], ["Ag", "2i", 0.3345, 0.3325, 0.0003], ["Np", "1g", 0, 0.5, 0.5], ["Cl", "2i", 0.016, 0.7667, 0.632], ["Cl", "2i", 0.0313, 0.3433, 0.8776], ["Cl", "2i", 0.3239, 0.1314, 0.6324], ["Cl", "2i", 0.3114, 0.5589, 0.368], ["Cl", "2i", 0.3014, -0.0095, 0.1248], ["Cl", "2i", 0.3657, 0.6755, 0.8754]], "relaxed_in": "r²SCAN+rVV10", "starting_structure": "a calculated one from the Alexandria database"}, "values": {"sites": {"Ag1": {"Vzz_1e21_V_per_m2": -6.56, "asymmetry": 0.45}, "Ag2": {"Vzz_1e21_V_per_m2": -2.12, "asymmetry": 0.91}, "Ag3": {"Vzz_1e21_V_per_m2": -6.84, "asymmetry": 0.42}, "Np": {"Vzz_1e21_V_per_m2": null}, "Cl1": {"Vzz_1e21_V_per_m2": 1.51, "asymmetry": 0.81, "Vzz_axis": "at 24° to its shortest bond (to Np)", "isotope": "35Cl", "quadrupole_coupling_size_MHz": 2.99, "highest_NQR_line_MHz": 1.65}, "Cl2": {"Vzz_1e21_V_per_m2": -12.9, "asymmetry": 0.2, "Vzz_axis": "at 89° to its shortest bond (to Ag)", "isotope": "35Cl", "quadrupole_coupling_size_MHz": 25.4, "highest_NQR_line_MHz": 12.8}, "Cl3": {"Vzz_1e21_V_per_m2": -1.85, "asymmetry": 0.7, "Vzz_axis": "at 90° to its shortest bond (to Np)", "isotope": "35Cl", "quadrupole_coupling_size_MHz": 3.66, "highest_NQR_line_MHz": 1.98}, "Cl4": {"Vzz_1e21_V_per_m2": 1.52, "asymmetry": 0.92, "Vzz_axis": "at 25° to its shortest bond (to Np)", "isotope": "35Cl", "quadrupole_coupling_size_MHz": 3.0, "highest_NQR_line_MHz": 1.7}, "Cl5": {"Vzz_1e21_V_per_m2": -12.7, "asymmetry": 0.2, "Vzz_axis": "at 89° to its shortest bond (to Ag)", "isotope": "35Cl", "quadrupole_coupling_size_MHz": 25.0, "highest_NQR_line_MHz": 12.6}, "Cl6": {"Vzz_1e21_V_per_m2": -12.7, "asymmetry": 0.19, "Vzz_axis": "at 89° to its shortest bond (to Ag)", "isotope": "35Cl", "quadrupole_coupling_size_MHz": 25.1, "highest_NQR_line_MHz": 12.6}}}, "ground_state": {"method": "r²SCAN+rVV10", "program": "dft", "energy_above_hull_meV_per_atom": 24, "magnetic_order": "ferrimagnetic"}, "notes_on_the_results": {"notes": ["In 10²¹ V/m², Vzz comes out as −10.4 (asymmetry 0.44) at Np. That isn't given as a value, since the f shell may be partly filled, and this calculation can't be relied on for which of its orbitals are filled.", "By Löwdin's projections, Cl2's p orbital along the axis of Vzz holds 1.95 electrons, and the two across it 1.74 each on average; Cl5's p orbital along the axis of Vzz holds 1.95 electrons, and the two across it 1.75 each on average; Cl6's p orbital along the axis of Vzz holds 1.95 electrons, and the two across it 1.75 each on average. These counts move charge from anions to cations, so they compare only between sites with like neighbours, and to about 0.03 electron. In our tests such counts followed large changes of a gradient, but not always those of about 10%.", "Where the asymmetry is near 1, Vzz's sign and axis say little.", "The remaining notes are on the crystal's structure and ground state.", "The crystal's relaxation moved far from the starting structure.", "A further run with spin–orbit coupling ended with markedly other moments than the ground state's, which may or may not be the coupling's doing."]}, "run_times": {"this_property": ["r²SCAN+rVV10 single point with electric field gradients (18 atoms, 96 k-points, spin-polarised): 3.4 min on 16 vCPUs (Intel Xeon).", "r²SCAN+rVV10 single point (18 atoms, 96 k-points, spin-polarised): 4.4 min on 16 vCPUs (Intel Xeon).", "Together these used 2.1 vCPU-hours."]}}